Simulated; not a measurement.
{"formula": "Sr2AgBiS4", "space_group": "P2/m", "property": "band gap under pressure", "method": {"name": "r²SCAN+rVV10, from cells of slightly less and more volume with the shape and atoms relaxed, at 0 K", "program": "dft", "known_error": "In our tests of r²SCAN on nine mostly stiff crystals without moments, the gap's dE/d ln V was on average 1.0 eV from the measured one and its dE/dP 7 meV per GPa, though a soft crystal's error per GPa can be many times that."}, "notes": ["The slopes leave out spin–orbit coupling, which can change them.", "The remaining notes are on the crystal's structure and ground state.", "r²SCAN+rVV10 puts Cu's and Ag's filled d levels too high, so such a compound's gap is typically 0.6 to 1.1 eV too narrow, and can close.", "With spin–orbit coupling a gap in r²SCAN+rVV10 is usually too narrow, so it needn't be nearer the real one than the gap without."], "caution": "Some of these results are doubtful; see the notes after them.", "structure": {"cell": {"a": 7.003, "b": 4.157, "c": 7.197, "beta": 109.83}, "sites": [["Ag", "1a", 0, 0, 0], ["Sr", "1e", 0.5, 0.5, 0], ["Sr", "1g", 0.5, 0, 0.5], ["Bi", "1f", 0, 0.5, 0.5], ["S", "2m", 0.2368, 0, 0.7427], ["S", "2n", 0.2344, 0.5, 0.249]], "relaxed_in": "r²SCAN+rVV10", "starting_structure": "a calculated one from the Alexandria database"}, "values": {"gap_slope_with_pressure_meV_per_GPa": 0.0, "gap_slope_with_log_volume_eV": 0.0, "least_direct_gap_slope_with_log_volume_eV": 0.0, "hydrostatic_bulk_modulus_GPa": 61.9}, "ground_state": {"method": "r²SCAN+rVV10", "program": "dft", "energy_above_hull_meV_per_atom": 76, "band_gap_eV": 1.25, "band_gap_with_spin_orbit_eV": 0.78, "magnetic_order": "none"}, "notes_on_the_results": {"notes": ["With 2% less and more volume (steps of 0.02 in ln V), and the shape and atoms relaxed, the pressure changes by +1.29 and −1.18 GPa, which is a bulk modulus of 61.9 GPa. Each 1% of volume changes a by 0.34%, b by 0.31% and c by 0.33%, and the angles too.", "The r²SCAN+rVV10 gap changes by −1 meV when squeezed and by 0 meV when stretched, so dE/d ln V is 0.00 eV and dE/dP is 0.0 meV per GPa.", "The gap stays direct, so the least direct gap has nearly the same slope.", "A slope of under 1 eV in the volume is within the method's error, so even its sign is unsure."]}, "run_times": {"this_property": ["r²SCAN+rVV10 relaxation in a fixed cell, 7 runs (8 atoms, 210 k-points): from 7 s (1 step) to 12 s (4 steps) on 16 vCPUs (AMD EPYC), summing to 76 s.", "r²SCAN+rVV10 single point with band energies, 3 runs (8 atoms, bands at 56 k-points): from 12 s (54 k-points) to 13 s (48 k-points) on 4 vCPUs (AMD EPYC), summing to 38 s.", "Together these used 23 vCPU-minutes."]}}